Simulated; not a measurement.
{"series": "on α-cristobalite SiO₂(101) with 4.9 single silanols per nm²: first Zr(NEtMe)₄ binds at O–H and loses NEtMe as HNEtMe; and in this step the radical R takes a hydrogen from the grafted group's NEtMe", "what_changes": "the radical R", "about": "These values are gathered from the members' own records, and the series may have further members that aren't given here. A pair of members is compared in the methods that have both. The methods disagree on it if two put it in opposite orders, each by more than any stated margin, and it's otherwise too close to tell if one is within that margin. Signs are counted likewise. A percentage is null where the mean size is within the margin. Agreement between methods doesn't show that they're right.", "quantities": [{"quantity": "the barrier from the lowest earlier minimum on the surface to the saddle, in eV", "methods_and_checks": ["Plane-wave PAW DFT on slabs in VASP 6.6.1, with no zero-point terms. A learned potential proposed the structures, r²SCAN+rVV10 converged them, and any other method is a single point on those. This sort of step hasn't been checked against measurements. Where 17 of our saddles' energies from the gas were set against experiments, mostly for small molecules on silicon and metals, r²SCAN+rVV10 was off by 0.38 eV on average (70% of their mean size), and too low in 16. On the same structures the error was 0.30 eV (55%) in rev-vdW-DF2, 0.28 eV (51%) in RPBE. These checks, and any counts of repeated searches, are from calculations in our DFT code, another code. On our DFT code's structures for 81 cases, VASP's barriers and energies differed from that code's by a mean 0.016 eV in r²SCAN+rVV10 (1.4% of their mean size), by 0.009 eV or less in HSE06-D3(BJ) and RPBE (under 1%), and by 0.031 eV in rev-vdW-DF2 (3%). In the 38 quickest of 64 cases that were repeated whole, r²SCAN+rVV10's values differed by a median 0.013 eV (1%). But three of those searches ended with another path or site, and had values up to fourfold, or 1.5 eV, apart. RPBE has no dispersion term, so can put a state that dispersion binds, as it does a large adsorbed molecule, far too high. The methods' agreement is therefore also counted without it."], "members": [{"member": "H", "note": "Its own record lists a doubt. Its radical was aimed by rule, with no wider search. Its saddle is very loose, or another motion's.", "r²SCAN+rVV10": 0.02, "HSE06-D3(BJ)": -0.05, "rev-vdW-DF2": 0.05, "RPBE": 0.03}, {"member": "NH₂", "note": "Its own record lists a doubt. Its radical was aimed by rule, with no wider search. It takes a hydrogen bond from an OH neither at the path's start nor at its top saddle. Its saddle is very loose, or another motion's.", "r²SCAN+rVV10": 0.0, "HSE06-D3(BJ)": 0.01, "rev-vdW-DF2": -0.01, "RPBE": 0.0}, {"member": "OH", "note": "No path was found."}], "agreement": {"margin": 0.03, "all methods but RPBE": {"on_each_member's_sign": {"agree": 0, "disagree": 1, "too_close_to_tell": 1}, "on_each_pair's_order": {"agree": 0, "disagree": 1}}, "all methods": {"on_each_member's_sign": {"agree": 0, "disagree": 1, "too_close_to_tell": 1}, "on_each_pair's_order": {"agree": 0, "disagree": 1}}, "HSE06-D3(BJ) against r²SCAN+rVV10": {"on_each_member's_sign": {"agree": 0, "disagree": 0, "too_close_to_tell": 2}, "on_each_pair's_order": {"agree": 0, "disagree": 0, "too_close_to_tell": 1}, "mean_difference": -0.03, "mean_absolute_difference_as_percent_of_the_mean_size": null, "mean_absolute_difference_in_changes_between_members_as_percent_of_their_mean_size": null}, "rev-vdW-DF2 against r²SCAN+rVV10": {"on_each_member's_sign": {"agree": 0, "disagree": 0, "too_close_to_tell": 2}, "on_each_pair's_order": {"agree": 0, "disagree": 0, "too_close_to_tell": 1}, "mean_difference": 0.01, "mean_absolute_difference_as_percent_of_the_mean_size": null, "mean_absolute_difference_in_changes_between_members_as_percent_of_their_mean_size": null}, "RPBE against r²SCAN+rVV10": {"on_each_member's_sign": {"agree": 0, "disagree": 0, "too_close_to_tell": 2}, "on_each_pair's_order": {"agree": 0, "disagree": 0, "too_close_to_tell": 1}, "mean_difference": 0.005, "mean_absolute_difference_as_percent_of_the_mean_size": null, "mean_absolute_difference_in_changes_between_members_as_percent_of_their_mean_size": null}}}, {"quantity": "the largest rise on the whole way from the reactants to the products, any desorption included, in eV", "methods_and_checks": ["Plane-wave PAW DFT on slabs in VASP 6.6.1, with no zero-point terms. A learned potential proposed the structures, r²SCAN+rVV10 converged them, and any other method is a single point on those. This sort of step hasn't been checked against measurements. Where 17 of our saddles' energies from the gas were set against experiments, mostly for small molecules on silicon and metals, r²SCAN+rVV10 was off by 0.38 eV on average (70% of their mean size), and too low in 16. On the same structures the error was 0.30 eV (55%) in rev-vdW-DF2, 0.28 eV (51%) in RPBE. These checks, and any counts of repeated searches, are from calculations in our DFT code, another code. On our DFT code's structures for 81 cases, VASP's barriers and energies differed from that code's by a mean 0.016 eV in r²SCAN+rVV10 (1.4% of their mean size), by 0.009 eV or less in HSE06-D3(BJ) and RPBE (under 1%), and by 0.031 eV in rev-vdW-DF2 (3%). In the 38 quickest of 64 cases that were repeated whole, r²SCAN+rVV10's values differed by a median 0.013 eV (1%). But three of those searches ended with another path or site, and had values up to fourfold, or 1.5 eV, apart. RPBE has no dispersion term, so can put a state that dispersion binds, as it does a large adsorbed molecule, far too high. The methods' agreement is therefore also counted without it."], "members": [{"member": "H", "note": "Its own record lists a doubt. Its radical was aimed by rule, with no wider search.", "r²SCAN+rVV10": 0.03, "HSE06-D3(BJ)": 0.05, "rev-vdW-DF2": 0.05, "RPBE": 0.03}, {"member": "NH₂", "note": "Its own record lists a doubt. Its radical was aimed by rule, with no wider search. It takes a hydrogen bond from an OH neither at the path's start nor at its top saddle.", "r²SCAN+rVV10": 0.22, "HSE06-D3(BJ)": 0.2, "rev-vdW-DF2": 0.2, "RPBE": 0.0}, {"member": "OH", "note": "No path was found."}], "agreement": {"margin": 0.03, "all methods but RPBE": {"on_each_member's_sign": {"agree": 1, "disagree": 0, "too_close_to_tell": 1}, "on_each_pair's_order": {"agree": 1, "disagree": 0}}, "all methods": {"on_each_member's_sign": {"agree": 0, "disagree": 0, "too_close_to_tell": 2}, "on_each_pair's_order": {"agree": 0, "disagree": 0, "too_close_to_tell": 1}}, "HSE06-D3(BJ) against r²SCAN+rVV10": {"on_each_member's_sign": {"agree": 1, "disagree": 0, "too_close_to_tell": 1}, "on_each_pair's_order": {"agree": 1, "disagree": 0}, "mean_difference": 0.0, "mean_absolute_difference_as_percent_of_the_mean_size": 16.0, "mean_absolute_difference_in_changes_between_members_as_percent_of_their_mean_size": 21.1}, "rev-vdW-DF2 against r²SCAN+rVV10": {"on_each_member's_sign": {"agree": 1, "disagree": 0, "too_close_to_tell": 1}, "on_each_pair's_order": {"agree": 1, "disagree": 0}, "mean_difference": 0.0, "mean_absolute_difference_as_percent_of_the_mean_size": 16.0, "mean_absolute_difference_in_changes_between_members_as_percent_of_their_mean_size": 21.1}, "RPBE against r²SCAN+rVV10": {"on_each_member's_sign": {"agree": 0, "disagree": 0, "too_close_to_tell": 2}, "on_each_pair's_order": {"agree": 0, "disagree": 0, "too_close_to_tell": 1}, "mean_difference": -0.11, "mean_absolute_difference_as_percent_of_the_mean_size": 88.0, "mean_absolute_difference_in_changes_between_members_as_percent_of_their_mean_size": 115.8}}}, {"quantity": "the saddle's energy from the gas, in eV", "methods_and_checks": ["Plane-wave PAW DFT on slabs in VASP 6.6.1, with no zero-point terms. A learned potential proposed the structures, r²SCAN+rVV10 converged them, and any other method is a single point on those. This sort of step hasn't been checked against measurements. Where 17 of our saddles' energies from the gas were set against experiments, mostly for small molecules on silicon and metals, r²SCAN+rVV10 was off by 0.38 eV on average (70% of their mean size), and too low in 16. On the same structures the error was 0.30 eV (55%) in rev-vdW-DF2, 0.28 eV (51%) in RPBE. These checks, and any counts of repeated searches, are from calculations in our DFT code, another code. On our DFT code's structures for 81 cases, VASP's barriers and energies differed from that code's by a mean 0.016 eV in r²SCAN+rVV10 (1.4% of their mean size), by 0.009 eV or less in HSE06-D3(BJ) and RPBE (under 1%), and by 0.031 eV in rev-vdW-DF2 (3%). In the 38 quickest of 64 cases that were repeated whole, r²SCAN+rVV10's values differed by a median 0.013 eV (1%). But three of those searches ended with another path or site, and had values up to fourfold, or 1.5 eV, apart. RPBE has no dispersion term, so can put a state that dispersion binds, as it does a large adsorbed molecule, far too high. The methods' agreement is therefore also counted without it."], "members": [{"member": "H", "note": "Its own record lists a doubt. Its radical was aimed by rule, with no wider search. Its saddle is very loose, or another motion's.", "r²SCAN+rVV10": -0.08, "HSE06-D3(BJ)": 0.0, "rev-vdW-DF2": -0.13, "RPBE": 0.01}, {"member": "NH₂", "note": "Its own record lists a doubt. Its radical was aimed by rule, with no wider search. It takes a hydrogen bond from an OH neither at the path's start nor at its top saddle. Its saddle is very loose, or another motion's.", "r²SCAN+rVV10": -0.16, "HSE06-D3(BJ)": -0.1, "rev-vdW-DF2": -0.3, "RPBE": -0.13}, {"member": "OH", "note": "No path was found."}], "agreement": {"margin": 0.03, "all methods but RPBE": {"on_each_member's_sign": {"agree": 1, "disagree": 0, "too_close_to_tell": 1}, "on_each_pair's_order": {"agree": 1, "disagree": 0}}, "all methods": {"on_each_member's_sign": {"agree": 1, "disagree": 0, "too_close_to_tell": 1}, "on_each_pair's_order": {"agree": 1, "disagree": 0}}, "HSE06-D3(BJ) against r²SCAN+rVV10": {"on_each_member's_sign": {"agree": 1, "disagree": 0, "too_close_to_tell": 1}, "on_each_pair's_order": {"agree": 1, "disagree": 0}, "mean_difference": 0.07, "mean_absolute_difference_as_percent_of_the_mean_size": 58.3, "mean_absolute_difference_in_changes_between_members_as_percent_of_their_mean_size": 25.0}, "rev-vdW-DF2 against r²SCAN+rVV10": {"on_each_member's_sign": {"agree": 2, "disagree": 0}, "on_each_pair's_order": {"agree": 1, "disagree": 0}, "mean_difference": -0.095, "mean_absolute_difference_as_percent_of_the_mean_size": 79.2, "mean_absolute_difference_in_changes_between_members_as_percent_of_their_mean_size": 112.5}, "RPBE against r²SCAN+rVV10": {"on_each_member's_sign": {"agree": 1, "disagree": 0, "too_close_to_tell": 1}, "on_each_pair's_order": {"agree": 1, "disagree": 0}, "mean_difference": 0.06, "mean_absolute_difference_as_percent_of_the_mean_size": 50.0, "mean_absolute_difference_in_changes_between_members_as_percent_of_their_mean_size": 75.0}}}, {"quantity": "the adsorption energy, in eV", "methods_and_checks": ["Plane-wave PAW DFT on slabs in VASP 6.6.1, with no zero-point terms. A learned potential proposed the structures, r²SCAN+rVV10 converged them, and any other method is a single point on those. This sort of step hasn't been checked against measurements. Where 17 of our saddles' energies from the gas were set against experiments, mostly for small molecules on silicon and metals, r²SCAN+rVV10 was off by 0.38 eV on average (70% of their mean size), and too low in 16. On the same structures the error was 0.30 eV (55%) in rev-vdW-DF2, 0.28 eV (51%) in RPBE. These checks, and any counts of repeated searches, are from calculations in our DFT code, another code. On our DFT code's structures for 81 cases, VASP's barriers and energies differed from that code's by a mean 0.016 eV in r²SCAN+rVV10 (1.4% of their mean size), by 0.009 eV or less in HSE06-D3(BJ) and RPBE (under 1%), and by 0.031 eV in rev-vdW-DF2 (3%). In the 38 quickest of 64 cases that were repeated whole, r²SCAN+rVV10's values differed by a median 0.013 eV (1%). But three of those searches ended with another path or site, and had values up to fourfold, or 1.5 eV, apart. RPBE has no dispersion term, so can put a state that dispersion binds, as it does a large adsorbed molecule, far too high. The methods' agreement is therefore also counted without it."], "members": [{"member": "H", "note": "Its own record lists a doubt. Its radical was aimed by rule, with no wider search.", "r²SCAN+rVV10": -0.11, "HSE06-D3(BJ)": 0.05, "rev-vdW-DF2": -0.18, "RPBE": -0.03}, {"member": "NH₂", "note": "Its own record lists a doubt. Its radical was aimed by rule, with no wider search. It takes a hydrogen bond from an OH neither at the path's start nor at its top saddle.", "r²SCAN+rVV10": -0.16, "HSE06-D3(BJ)": -0.1, "rev-vdW-DF2": -0.29, "RPBE": -0.13}], "agreement": {"margin": 0.03, "all methods but RPBE": {"on_each_member's_sign": {"agree": 1, "disagree": 1}, "on_each_pair's_order": {"agree": 1, "disagree": 0}}, "all methods": {"on_each_member's_sign": {"agree": 1, "disagree": 1}, "on_each_pair's_order": {"agree": 1, "disagree": 0}}, "HSE06-D3(BJ) against r²SCAN+rVV10": {"on_each_member's_sign": {"agree": 1, "disagree": 1}, "on_each_pair's_order": {"agree": 1, "disagree": 0}, "mean_difference": 0.11, "mean_absolute_difference_as_percent_of_the_mean_size": 81.5, "mean_absolute_difference_in_changes_between_members_as_percent_of_their_mean_size": 200.0}, "rev-vdW-DF2 against r²SCAN+rVV10": {"on_each_member's_sign": {"agree": 2, "disagree": 0}, "on_each_pair's_order": {"agree": 1, "disagree": 0}, "mean_difference": -0.1, "mean_absolute_difference_as_percent_of_the_mean_size": 74.1, "mean_absolute_difference_in_changes_between_members_as_percent_of_their_mean_size": 120.0}, "RPBE against r²SCAN+rVV10": {"on_each_member's_sign": {"agree": 1, "disagree": 0, "too_close_to_tell": 1}, "on_each_pair's_order": {"agree": 1, "disagree": 0}, "mean_difference": 0.055, "mean_absolute_difference_as_percent_of_the_mean_size": 40.7, "mean_absolute_difference_in_changes_between_members_as_percent_of_their_mean_size": 100.0}}}, {"quantity": "the reaction energy, in eV", "methods_and_checks": ["Plane-wave PAW DFT on slabs in VASP 6.6.1, with no zero-point terms. A learned potential proposed the structures, r²SCAN+rVV10 converged them, and any other method is a single point on those. This sort of step hasn't been checked against measurements. Where 17 of our saddles' energies from the gas were set against experiments, mostly for small molecules on silicon and metals, r²SCAN+rVV10 was off by 0.38 eV on average (70% of their mean size), and too low in 16. On the same structures the error was 0.30 eV (55%) in rev-vdW-DF2, 0.28 eV (51%) in RPBE. These checks, and any counts of repeated searches, are from calculations in our DFT code, another code. On our DFT code's structures for 81 cases, VASP's barriers and energies differed from that code's by a mean 0.016 eV in r²SCAN+rVV10 (1.4% of their mean size), by 0.009 eV or less in HSE06-D3(BJ) and RPBE (under 1%), and by 0.031 eV in rev-vdW-DF2 (3%). In the 38 quickest of 64 cases that were repeated whole, r²SCAN+rVV10's values differed by a median 0.013 eV (1%). But three of those searches ended with another path or site, and had values up to fourfold, or 1.5 eV, apart. RPBE has no dispersion term, so can put a state that dispersion binds, as it does a large adsorbed molecule, far too high. The methods' agreement is therefore also counted without it."], "members": [{"member": "H", "note": "Its own record lists a doubt. Its radical was aimed by rule, with no wider search.", "r²SCAN+rVV10": -0.82, "HSE06-D3(BJ)": -0.63, "rev-vdW-DF2": -0.96, "RPBE": -0.98}, {"member": "NH₂", "note": "Its own record lists a doubt. Its radical was aimed by rule, with no wider search. It takes a hydrogen bond from an OH neither at the path's start nor at its top saddle.", "r²SCAN+rVV10": -0.95, "HSE06-D3(BJ)": -0.96, "rev-vdW-DF2": -1.11, "RPBE": -1.14}, {"member": "OH", "r²SCAN+rVV10": -1.37, "HSE06-D3(BJ)": -1.3, "rev-vdW-DF2": -1.55, "RPBE": -1.55}], "agreement": {"margin": 0.03, "all methods but RPBE": {"on_each_member's_sign": {"agree": 3, "disagree": 0}, "on_each_pair's_order": {"agree": 3, "disagree": 0}}, "all methods": {"on_each_member's_sign": {"agree": 3, "disagree": 0}, "on_each_pair's_order": {"agree": 3, "disagree": 0}}, "HSE06-D3(BJ) against r²SCAN+rVV10": {"on_each_member's_sign": {"agree": 3, "disagree": 0}, "on_each_pair's_order": {"agree": 3, "disagree": 0}, "mean_difference": 0.0833, "mean_absolute_difference_as_percent_of_the_mean_size": 8.6, "mean_absolute_difference_in_changes_between_members_as_percent_of_their_mean_size": 36.4}, "rev-vdW-DF2 against r²SCAN+rVV10": {"on_each_member's_sign": {"agree": 3, "disagree": 0}, "on_each_pair's_order": {"agree": 3, "disagree": 0}, "mean_difference": -0.16, "mean_absolute_difference_as_percent_of_the_mean_size": 15.3, "mean_absolute_difference_in_changes_between_members_as_percent_of_their_mean_size": 7.3}, "RPBE against r²SCAN+rVV10": {"on_each_member's_sign": {"agree": 3, "disagree": 0}, "on_each_pair's_order": {"agree": 3, "disagree": 0}, "mean_difference": -0.177, "mean_absolute_difference_as_percent_of_the_mean_size": 16.9, "mean_absolute_difference_in_changes_between_members_as_percent_of_their_mean_size": 5.5}}}]}